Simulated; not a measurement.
{"formula": "Tl2Mn2CrS6", "space_group": "C2/m", "property": "plasma frequency and Fermi velocity", "method": {"name": "r²SCAN", "program": "The DFT code and BoltzTraP2 26.3.1", "known_error": "In our tests on 28 metals, its plasma frequencies missed the measured ones by 13% in the median and were mostly too high, most of all in the magnets Fe and FeSn, at 1.7 and 2.6 times the measured."}, "notes": ["BoltzTraP2 interpolated the bands from 1773 irreducible k-points. The sums over the Fermi surface are at 300 K, without spin–orbit coupling. The plasma frequency is Drude's, unscreened. All electrons are taken to have one mean free path λ, which isn't calculated. Correlations that make electrons heavier are left out.", "These are the figures of the magnetic order that is given, and can change much with that order.", "The remaining notes are on the crystal's structure and ground state.", "Without a U, r²SCAN can turn an insulating sulfide or selenide with moments into a metal, as r²SCAN did GaV₄S₈ in our tests, though most such metals had no gap in HSE06 either.", "r²SCAN can give a metal moments that are too large, or that the real one lacks, and can choose the wrong order."], "structure": {"cell": {"a": 6.112, "b": 10.537, "c": 7.701, "beta": 104.97}, "sites": [["Tl", "4g", 0, 0.1651, 0], ["Mn", "4h", 0, 0.3322, 0.5], ["Cr", "2c", 0, 0, 0.5], ["S", "4i", 0.2794, 0, 0.3268], ["S", "8j", 0.2237, 0.1669, 0.6756]], "relaxed_in": "r²SCAN", "starting_structure": "a calculated one from the Alexandria database"}, "values": {"plasma_frequency_eV": 1.94, "rms_fermi_velocity_1e5_m_per_s": 2.85, "resistivity_times_mean_free_path_1e-16_ohm_m2": 41.6, "lowest_plasma_frequency_eV": 1.25, "highest_plasma_frequency_eV": 2.81, "resistivity_times_mean_free_path_along_best_axis_1e-16_ohm_m2": 22.7, "resistivity_times_mean_free_path_along_worst_axis_1e-16_ohm_m2": 72.3, "spin_polarisation_of_current_percent": 100}, "ground_state": {"method": "r²SCAN", "program": "dft", "energy_above_hull_meV_per_atom": 5, "magnetic_order": "ferromagnetic"}, "notes_on_the_results": {"notes": ["The plasma frequency is 2.81 eV at 8° from [10−1], 1.35 at 22° from [101] and 1.25 along b, with a root mean square of 1.94.", "The resistivity times λ is 22.7 × 10⁻¹⁶ Ω m² at 10° from [10−1], 70.3 at 22° from the normal to the bc plane and 72.3 along b, with a harmonic mean of 41.6.", "The mean plasma frequency is 1.94 eV for the majority spin and 0.00 eV for the minority spin, which add in squares. In these sums the two spins have 0.39 and 0.00 states per eV and atom. With one relaxation time, the current's spin polarisation is 100%, in favour of the majority spin."]}, "run_times": {"this_property": ["r²SCAN single point with band energies, 10 runs (11 atoms, 432 k-points, spin-polarised): from 36 s (bands at 320 k-points) to 81 s (bands at 591 k-points) on 16 vCPUs (Intel Xeon), summing to 9.5 min.", "BoltzTraP2, band interpolation and Boltzmann transport, 4 runs (11 atoms): from 3 s (6 bands, 88 irreducible k-points) to 16 s (6 bands, 1,773 irreducible k-points) on 4 vCPUs (AMD EPYC), summing to 27 s.", "Together these used 2.6 vCPU-hours."]}}